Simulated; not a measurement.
{"formula": "Sr2CaSn2", "space_group": "P4/mbm", "property": "magnetic moments under pressure", "method": {"name": "r²SCAN, from cells of slightly less and more volume with the shape and atoms relaxed, at 0 K", "program": "dft", "known_error": "In our tests of r²SCAN on three strongly magnetic metals, the net moment's fall with pressure was within 12% of the measured one in two of them, but three times too small in YFe₂, and in 29 crystals whose d ln m/d ln V was 1 or more, another meta-GGA found no magnetic order in half, and typically differed by a factor of two in the rest."}, "notes": ["The values leave out spin–orbit coupling."], "caution": "The crystal's structure or ground state is in some doubt; see the notes after the results.", "structure": {"cell": {"a": 8.513, "c": 4.88}, "sites": [["Sr", "4g", 0.1722, 0.6722, 0], ["Ca", "2b", 0, 0, 0.5], ["Sn", "4h", 0.3782, 0.8782, 0.5]], "relaxed_in": "r²SCAN", "starting_structure": "a calculated one from the Alexandria database"}, "values": {"log_moment_slope_with_log_volume": -0.17, "hydrostatic_bulk_modulus_GPa": 33.3}, "ground_state": {"method": "r²SCAN", "program": "dft", "energy_above_hull_meV_per_atom": 84, "magnetic_order": "ferromagnetic", "kind_of_order_is_decided_in_this_method": false}, "notes_on_the_results": {"notes": ["With 2% less and more volume (steps of 0.02 in ln V), and the shape and atoms relaxed, in the same magnetic order, the pressure changes by +0.69 and −0.64 GPa, which is a bulk modulus of 33.3 GPa. Each 1% of volume changes a by 0.28% and c by 0.43%.", "The integral of the spin density's size, which is 0.14 μB per atom, changes by +0.34% when squeezed and by −0.32% when stretched, so d ln m/d ln V is −0.17. The net moment changes by +0.014 and −0.018 μB per formula unit.", "The remaining notes are on the crystal's structure and ground state.", "The magnetic order is undecided, since a rougher run with opposed spins, which are slight within the atomic spheres, ended near or below parallel spins and wasn't followed up. DFT often gives a metal weak moments that the real one lacks, so this one's may not be real."]}, "run_times": {"this_property": ["r²SCAN relaxation in a fixed cell, 7 runs (10 atoms, 250 k-points, spin-polarised): from 11 s (1 step) to 51 s (3 steps) on 16 vCPUs, summing to 3.2 min."]}}